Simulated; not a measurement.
{"formula": "CsScUSe5", "space_group": "Cmcm", "property": "Bader charges", "method": {"name": "r²SCAN+rVV10, with Bader's analysis of the density", "program": "our DFT code", "known_error": "In our tests on over 100 crystals, our DFT code's and VASP's mean charges of an element differed by 0.01 e in the median, and by about 0.3 e at most, in perchlorates, where our DFT code's match a calculation with all the electrons."}, "notes": ["Sites are numbered by element in the order of the structure's list, and are given only where an element's atoms differ by 0.05 e or more.", "A Bader charge is not an oxidation state: in a salt it's usually smaller, and in an alloy it also counts how the atoms share the space.", "Our own script averages the atoms' charges, and gives any maximum of the density on a bond between two like atoms of a non-metal or metalloid to those atoms.", "The values leave out spin–orbit coupling.", "The remaining notes are on the crystal's structure and ground state.", "A partly filled 5f shell has several states in r²SCAN, and a calculation can end in one that is up to 0.1 eV per atom above the lowest, with another gap and another ranking of the magnetic orders.", "The ground state's moments on uranium are the spins alone, without the orbital moments that spin–orbit coupling brings. The real moments on uranium, and their order, may be quite different, or they may vanish.", "r²SCAN puts the filled 5f levels of uranium too high and the empty ones too low, so the real gap may be much wider than r²SCAN's.", "r²SCAN+rVV10 can choose the wrong magnetic order, or give one to a crystal that really has none."], "values": {"mean_charges_e": {"Cs": 0.8, "Sc": 1.81, "U": 1.95, "Se": -0.91}, "charges_of_unlike_sites_e": {"Se1": -1.15, "Se2": -0.53, "Se3": -1.17}, "mean_basin_volumes_Å3": {"Cs": 35.7, "Sc": 10.8, "U": 19.7, "Se": 32.7}}, "structure": {"cell": {"a": 4.016, "b": 21.453, "c": 10.66}, "sites": [["Cs", "4c", 0, 0.1605, 0.25], ["Sc", "4a", 0, 0, 0], ["U", "4c", 0, 0.382, 0.25], ["Se", "4c", 0, 0.9794, 0.25], ["Se", "8f", 0, 0.2018, 0.6391], ["Se", "8f", 0, 0.4152, 0.5162]], "relaxed_in": "r²SCAN+rVV10", "starting_structure": "a calculated one from the Materials Project"}, "ground_state": {"method": "r²SCAN+rVV10", "program": "our DFT code", "energy_above_hull_meV_per_atom": 0, "magnetic_order": "antiferromagnetic"}, "run_times": {"this_property": ["Our DFT code, r²SCAN+rVV10 single point with Bader charges (32 atoms, 40 k-points, spin-polarised): 2.2 min on 16 vCPUs (AMD EPYC)."]}}